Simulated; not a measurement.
{"formula": "Rb2KZnCl5", "space_group": "I4/mcm", "property": "effective masses", "method": {"name": "r²SCAN+rVV10 without spin–orbit coupling or phonons, as the bare bands' conductivity masses, averaged over each edge's carriers at 300 K", "program": "The DFT code and BoltzTraP2 26.3.1", "known_error": "We have no test on bands as narrow as its holes', whose masses depend strongly on the functional, and whose real carriers often hop as small polarons, while in our tests the electrons' masses of 12 semiconductors were 8% off HSE06's."}, "notes": ["A carrier's mass is the harmonic mean over directions.", "The distance to the next band is the least at one k-point, among the states within 0.1 eV of the edge.", "Coordinates of k are in the reciprocal axes of the conventional cell.", "The remaining notes are on the crystal's structure and ground state.", "The gap of a halide in r²SCAN+rVV10 is typically 25 to 35% too narrow, by our tests."], "caution": "Some of these results are doubtful; see the notes after them.", "values": {"electron_mass_mₑ": 0.46, "electron_masses_by_direction_mₑ": {"in the ab plane": 0.47, "along c": 0.44}, "electron_density_of_states_mass_mₑ": 0.45, "effective_density_of_conduction_states_at_300_K_per_cm3": 7.6e+18, "conduction_bottom_at": "Γ", "distance_to_the_next_conduction_band_eV": 1.38, "hole_mass_mₑ": 6.9, "hole_masses_by_direction_mₑ": {"in the ab plane": 5.2, "along c": 22}, "hole_density_of_states_mass_mₑ": 14, "effective_density_of_valence_states_at_300_K_per_cm3": 1.3e+21, "valence_top_at": "zone-boundary point k = (0.5, 0.5, 0)", "distance_to_the_next_valence_band_eV": 0.0}, "structure": {"cell": {"a": 8.577, "c": 14.032}, "sites": [["Rb", "8h", 0.1575, 0.6575, 0], ["K", "4a", 0, 0, 0.25], ["Zn", "4b", 0, 0.5, 0.25], ["Cl", "4c", 0, 0, 0], ["Cl", "16l", 0.149, 0.649, 0.3457]], "relaxed_in": "r²SCAN+rVV10", "starting_structure": "a calculated one from the Alexandria database"}, "ground_state": {"method": "r²SCAN+rVV10", "program": "dft", "energy_above_hull_meV_per_atom": 20, "magnetic_order": "none"}, "notes_on_the_results": {"notes": ["HSE06 puts the valence top at zone-boundary point k = (0, 0, 1), so the holes' masses may differ from these.", "With spin–orbit coupling the valence top is at Γ, so the holes' masses may differ from these.", "A check of the slopes at some points suggests that the interpolation makes the holes about 11% too heavy."]}, "run_times": {"this_property": ["r²SCAN+rVV10 single point with band energies, 5 runs (18 atoms, 16 k-points): from 28 s (bands at 114 k-points) to 2.1 min (bands at 320 k-points) on 16 vCPUs, summing to 4.2 min.", "BoltzTraP2, band interpolation and Boltzmann transport (18 atoms, 7 bands, 272 irreducible k-points): 3 s on 4 vCPUs (AMD EPYC).", "Together these used 68 vCPU-minutes."]}}